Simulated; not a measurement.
{"material": "amorphous Al₅₆Hf₄₄ oxynitride with 26% N", "family": "amorphous high-κ oxides", "design": {"base": "Hf", "second": "Al", "second_percent": 56, "third": null, "third_percent": 0, "fourth": null, "fourth_percent": 0, "nitrogen": 26}, "nominal_atomic_percent": {"Al": 22.2, "Hf": 17.45, "N": 15.69, "O": 44.66}, "method": "One cell of this glass, which learned potentials quenched from the melt and DFT then relaxed. One cell's values scatter about the glass's. Springs kept the hot anions from pairing. So fast a quench leaves more disorder than a real glass has, and the composition may really crystallise or unmix. VASP then calculated the cells in r²SCAN+rVV10 at one k-point, without spin. A cell counts as relaxed if no force is over 0.15 eV/Å. A learned potential proposes how the ions follow a strain or a field, and directions in which it slides are pinned. That can leave one cell's modulus a fifth too high. The moduli are Voigt's averages, an upper bound. Neighbours are counted within 1.32 times the cation's usual distance to its three nearest anions, and their means are over the cations. The mean bond length averages each kind of bond's median. The formation energy is from the elements' crystals and molecules, whose runs had their own cutoff and k-meshes, with no correction. The electrons' responses are plain r²SCAN's. The spectrum is of independent electrons on a finer mesh, with the empty bands raised by HSE06's shift. Tauc's line is fitted where α is 30,000 to 200,000 per cm, and no gap is given where it ends well below the cells' lowest transitions. The index is at 633 nm, from ε∞ in a finite field, with that spectrum's dispersion.", "check_against_measurements": {"summary": "Against measurements on dense films and bulk glasses of oxides and oxynitrides, this method's mean error, and its root-mean-square error in a change, were: density 1% low and 5% (45 cases); Young's modulus 18% low and 21% (29 cases); index 1% high and 3% (34 cases); dielectric constant κ 3% low and 37% (76 cases); Tauc gap 13% low and 23% (31 cases, and 1 with no value). Over amorphous materials of all sorts, they were 1% high and 2% for 50 bond lengths, and 1% high and 13% for 53 coordination numbers. No formation energy or thermal conductivity was compared.", "properties": {"density": {"bar": "met", "least_change_taken_as_resolved": "12%"}, "Young's modulus": {"bar": "missed, with an error in a change of 21% (23% among films), against a bar of 11% and 64% for predicting no change", "least_change_taken_as_resolved": "26%"}, "refractive index": {"bar": "missed, with an error in a change of 4.1% among films, against a bar of 3.5% and 19% for predicting no change", "least_change_taken_as_resolved": "7%"}, "dielectric constant κ": {"bar": "missed, with an error in a change of 37% (45% among films), against a bar of 15% and 90% for predicting no change", "least_change_taken_as_resolved": "57%"}, "Tauc gap": {"bar": "missed, with an error in a change of 23%, against a bar of 9% and 39% for predicting no change", "least_change_taken_as_resolved": "26%"}, "mean bond length": {"bar": "missed, with an error in a change of 2.7% among films, against a bar of 2% and 22% for predicting no change", "least_change_taken_as_resolved": "4%"}, "mean coordination number": {"bar": "missed, with an error in a change of 13% (15% among films), against a bar of 10% and 69% for predicting no change", "least_change_taken_as_resolved": "17%"}}}, "atoms_in_the_cell": {"Al": 22, "Hf": 18, "N": 16, "O": 45}, "density_g_per_cm3": 6.563, "youngs_modulus_gpa": 158.987, "mean_coordination": 5.05, "mean_bond_length_angstrom": 1.987, "formation_energy_ev_per_atom": -2.871, "static_dielectric_constant": 14.64, "refractive_index": 2.05, "tauc_gap_ev": 4.146, "bulk_modulus_gpa": 119.914, "shear_modulus_gpa": 62.152, "electronic_dielectric_constant": 4.053, "hse06_gap_between_levels_at_gamma_ev": 4.058, "failures": [], "structure_from_the_learned_potential": {"cubic_cell_side_angstrom": 10.651, "positions_angstrom": {"Al": [[4.315, 9.982, 6.844], [7.011, 2.406, 10.442], [9.395, 3.354, 3.776], [9.557, 7.858, 1.713], [5.103, 0.434, 8.987], [1.846, 10.257, 5.97], [9.512, 1.662, 0.962], [2.071, 3.763, 9.666], [10.118, 4.554, 6.777], [4.458, 2.932, 4.06], [2.076, 0.658, 9.017], [7.895, 9.475, 6.173], [10.347, 8.617, 4.498], [9.989, 2.792, 8.795], [0.761, 7.195, 6.856], [2.077, 6.158, 1.225], [5.968, 7.54, 6.223], [9.708, 0.784, 6.228], [8.81, 6.09, 5.025], [3.658, 1.665, 0.887], [1.039, 2.343, 6.87], [2.882, 7.659, 5.502]], "Hf": [[3.912, 5.129, 7.137], [6.466, 7.929, 9.144], [0.653, 3.73, 1.726], [7.398, 10.2, 0.631], [4.135, 10.498, 3.302], [7.712, 4.921, 1.856], [4.726, 4.462, 0.03], [10.071, 9.513, 9.374], [7.545, 4.965, 8.23], [10.068, 6.226, 9.88], [6.913, 1.905, 3.203], [1.676, 5.086, 4.719], [4.893, 5.625, 3.577], [1.465, 1.477, 3.532], [6.754, 8.36, 3.404], [1.558, 9.515, 1.366], [4.563, 7.641, 1.078], [6.75, 1.903, 6.428]], "N": [[2.427, 6.376, 6.784], [9.229, 3.424, 1.848], [0.603, 3.419, 3.883], [1.067, 5.129, 10.611], [0.878, 1.072, 5.587], [10.553, 6.029, 5.649], [3.451, 1.875, 2.983], [1.19, 2.329, 8.762], [8.309, 2.092, 4.63], [1.211, 8.565, 5.636], [2.582, 7.857, 0.939], [0.589, 1.582, 1.711], [9.652, 4.617, 8.584], [5.931, 3.827, 3.034], [3.679, 4.298, 8.961], [3.88, 4.312, 5.106]], "O": [[3.639, 1.056, 9.731], [7.928, 0.437, 6.894], [5.169, 0.921, 7.247], [8.702, 7.693, 4.33], [1.288, 5.509, 2.651], [2.025, 10.146, 3.286], [8.273, 5.051, 6.376], [6.214, 6.672, 4.723], [1.246, 10.212, 10.091], [3.501, 10.514, 1.312], [6.241, 10.558, 2.707], [7.378, 8.113, 7.171], [2.638, 10.408, 7.574], [4.751, 8.456, 2.978], [6.481, 9.279, 5.166], [5.742, 6.138, 7.444], [2.687, 3.182, 0.616], [8.873, 2.273, 9.981], [6.567, 0.803, 9.809], [7.963, 6.531, 9.401], [3.115, 6.622, 4.11], [7.659, 1.51, 1.325], [9.796, 2.568, 6.982], [6.759, 3.144, 7.988], [6.321, 6.552, 2.191], [8.076, 8.753, 1.938], [5.541, 1.683, 4.741], [6.91, 4.247, 10.567], [9.42, 10.583, 0.424], [5.834, 8.93, 0.23], [8.038, 9.14, 9.592], [0.089, 8.571, 2.778], [10.299, 0.016, 7.817], [3.858, 5.584, 1.584], [4.361, 8.257, 6.23], [5.131, 9.388, 8.395], [1.254, 4.005, 6.522], [5.235, 2.527, 0.519], [5.258, 6.499, 10.156], [9.389, 9.885, 5.304], [8.563, 4.966, 3.741], [9.116, 6.221, 1.194], [10.58, 7.601, 8.375], [10.514, 8.092, 0.254], [3.532, 10.385, 5.256]]}}, "structure_relaxed_by_dft": {"cubic_cell_side_angstrom": 10.632, "positions_angstrom": {"Al": [[4.297, 9.96, 6.828], [6.996, 2.396, 10.406], [9.389, 3.341, 3.772], [9.548, 7.83, 1.713], [5.101, 0.422, 8.971], [1.823, 10.236, 5.955], [9.49, 1.655, 0.957], [2.075, 3.757, 9.646], [10.078, 4.537, 6.767], [4.475, 2.941, 4.027], [2.079, 0.665, 9.0], [7.876, 9.473, 6.181], [10.324, 8.605, 4.488], [9.968, 2.785, 8.778], [0.754, 7.175, 6.848], [2.062, 6.152, 1.227], [5.963, 7.554, 6.214], [9.664, 0.813, 6.185], [8.759, 6.07, 5.026], [3.669, 1.654, 0.898], [1.034, 2.337, 6.859], [2.869, 7.649, 5.489]], "Hf": [[3.91, 5.139, 7.12], [6.459, 7.906, 9.129], [0.632, 3.739, 1.708], [7.395, 10.173, 0.623], [4.135, 10.454, 3.301], [7.685, 4.908, 1.861], [4.706, 4.453, 0.048], [10.056, 9.505, 9.34], [7.522, 4.951, 8.248], [10.038, 6.231, 9.867], [6.918, 1.884, 3.196], [1.653, 5.079, 4.713], [4.873, 5.648, 3.567], [1.481, 1.478, 3.511], [6.765, 8.343, 3.398], [1.529, 9.51, 1.353], [4.538, 7.656, 1.063], [6.723, 1.913, 6.422]], "N": [[2.414, 6.36, 6.758], [9.202, 3.398, 1.856], [0.618, 3.411, 3.862], [1.059, 5.105, 10.599], [0.867, 1.078, 5.559], [10.511, 6.009, 5.65], [3.474, 1.861, 2.955], [1.189, 2.328, 8.752], [8.321, 2.058, 4.629], [1.203, 8.54, 5.619], [2.556, 7.851, 0.926], [0.605, 1.573, 1.686], [9.63, 4.613, 8.574], [5.935, 3.829, 3.019], [3.682, 4.305, 8.939], [3.873, 4.303, 5.093]], "O": [[3.642, 1.048, 9.717], [7.899, 0.452, 6.887], [5.156, 0.916, 7.229], [8.685, 7.669, 4.302], [1.266, 5.515, 2.653], [2.026, 10.128, 3.283], [8.223, 5.024, 6.371], [6.208, 6.653, 4.732], [1.244, 10.196, 10.056], [3.504, 10.476, 1.313], [6.254, 10.516, 2.713], [7.389, 8.094, 7.165], [2.623, 10.392, 7.555], [4.746, 8.417, 2.976], [6.459, 9.252, 5.178], [5.736, 6.162, 7.46], [2.721, 3.194, 0.612], [8.854, 2.265, 9.963], [6.569, 0.789, 9.777], [7.958, 6.516, 9.406], [3.11, 6.612, 4.106], [7.646, 1.494, 1.318], [9.777, 2.576, 6.966], [6.723, 3.128, 8.008], [6.331, 6.54, 2.203], [8.068, 8.719, 1.919], [5.544, 1.681, 4.729], [6.912, 4.239, 10.546], [9.424, 10.558, 0.435], [5.817, 8.931, 0.213], [8.036, 9.117, 9.575], [0.086, 8.577, 2.769], [10.259, 0.026, 7.78], [3.843, 5.601, 1.593], [4.342, 8.241, 6.22], [5.129, 9.362, 8.368], [1.246, 3.997, 6.505], [5.246, 2.516, 0.52], [5.261, 6.476, 10.158], [9.359, 9.867, 5.292], [8.555, 4.944, 3.736], [9.12, 6.194, 1.202], [10.558, 7.603, 8.361], [10.493, 8.083, 0.251], [3.516, 10.373, 5.243]]}}, "run_times": ["melt and quench on the learned potential PET-MAD-S 1.6 (with VASP's single points, to correct its pressure), 6 runs (101 to 103 atoms): 3,340 to 12,921 s each on 4 vCPUs (AMD EPYC).", "r²SCAN+rVV10 relaxation in VASP, 6 runs (101 to 103 atoms): 213 to 438 s each on 16 vCPUs (AMD EPYC, Intel Xeon).", "r²SCAN response to a field in VASP, 4 runs (101 to 103 atoms): 816 to 1,374 s each on 16 vCPUs (AMD EPYC, Intel Xeon).", "r²SCAN+rVV10 force constants in VASP, 4 runs (101 to 103 atoms): 492 to 740 s each on 16 vCPUs (AMD EPYC, Intel Xeon).", "r²SCAN+rVV10 elastic constants in VASP, 6 runs (101 to 103 atoms): 664 to 1,297 s each on 16 vCPUs (AMD EPYC, Intel Xeon).", "HSE06 levels in VASP, 4 runs (101 to 103 atoms): 119 to 224 s each on 16 vCPUs (AMD EPYC, Intel Xeon).", "r²SCAN optical spectrum in VASP, 4 runs (101 to 103 atoms): 470 to 726 s each on 16 vCPUs (AMD EPYC, Intel Xeon)."]}